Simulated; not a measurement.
{"formula": "CsMnBr3", "space_group": "P6_3/mmc", "property": "the elastic constants, and the bulk, shear and Young's moduli", "method": {"name": "small strains, starting from the crystal as relaxed in revTPSS", "program": "VASP 6.6.1", "run_in": "revTPSS", "as_run": ["VASP strained the relaxed crystal, in revTPSS."], "in_general": "The cell is strained slightly along each independent direction, its atoms are relaxed, and the elastic constants are read from the stresses, in the ground state's own method and magnetic order. The moduli are Hill's means for a dense polycrystal at 0 K. They say how a perfect crystal gives at first, and nothing of when it yields or breaks. Our DFT code, VASP or ABINIT gives the forces and stresses, and our own scripts fit the constants to them. Outside our DFT code they also relax the atoms, and they correct VASP's stress for its cutoff."}, "notes": ["VASP strained the relaxed crystal, in revTPSS."], "caution": "Some of these results are doubtful; see the notes after them.", "structure": {"cell": {"a": 7.74, "c": 6.449}, "sites": [["Cs", "2c", "1/3", "2/3", 0.25], ["Mn", "2a", 0, 0, 0], ["Br", "6h", 0.8406, 0.6812, 0.25]], "relaxed_in": "revTPSS", "starting_structure": "a measured one from the Crystallography Open Database"}, "values": {"bulk_modulus_in_GPa": 11, "shear_modulus_in_GPa": 6, "Young's_modulus_in_GPa": 14}, "notes_on_the_results": {"notes": ["Elastic constants in GPa (atoms relaxed under strains of about 1%, x along a and y in the plane of a and b, averaged over magnetic domains): C₁₁ = 20.6, C₁₂ = 6.3, C₁₃ = 3.5, C₃₃ = 35.2, C₄₄ = 2.5.", "A polycrystal, by Hill's mean: bulk modulus 11.3 GPa, shear modulus 5.5 GPa, Young's modulus 14.2 GPa, Poisson's ratio 0.29. The crystal is so anisotropic that the mean is only a rough guide, since Reuss's and Voigt's bounds put the shear modulus between 4.4 and 6.7 GPa."]}, "run_times": {"this_calculation": ["The learned potential PET-OMat, finite-difference Hessian to precondition DFT's relaxation, 7 runs (20 atoms): 9 to 10 s each on 4 vCPUs (Intel Xeon), summing to 64 s.", "VASP, revTPSS relaxation in a fixed cell for the elastic constants, 6 runs (20 atoms, 36 k-points, spin-polarised): from 38 min to 3.2 h (both of those: 3 steps) on 32 vCPUs, summing to 7.7 h.", "VASP, revTPSS relaxation in a fixed cell for the elastic constants (20 atoms, 36 k-points, spin-polarised, 3 steps): 96 min on 16 vCPUs (AMD EPYC).", "Together these used 271 vCPU-hours."]}}